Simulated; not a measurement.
{"formula": "Ag5GeTe6", "space_group": "C2/m", "property": "plasma frequency and Fermi velocity", "method": {"name": "r²SCAN+rVV10", "program": "The DFT code and BoltzTraP2 26.3.1", "known_error": "In our tests on 28 metals, its plasma frequencies missed the measured ones by 13% in the median and were mostly too high, most of all in the magnets Fe and FeSn, at 1.7 and 2.6 times the measured."}, "notes": ["BoltzTraP2 interpolated the bands from 4578 irreducible k-points. The sums over the Fermi surface are at 300 K, without spin–orbit coupling. The plasma frequency is Drude's, unscreened. All electrons are taken to have one mean free path λ, which isn't calculated. Correlations that make electrons heavier are left out."], "values": {"plasma_frequency_eV": 4.17, "rms_fermi_velocity_1e5_m_per_s": 5.77, "resistivity_times_mean_free_path_1e-16_ohm_m2": 17.4, "lowest_plasma_frequency_eV": 4.02, "highest_plasma_frequency_eV": 4.41, "resistivity_times_mean_free_path_along_best_axis_1e-16_ohm_m2": 15.9, "resistivity_times_mean_free_path_along_worst_axis_1e-16_ohm_m2": 18.4}, "structure": {"cell": {"a": 7.144, "b": 12.307, "c": 7.114, "beta": 110.17}, "sites": [["Ag", "2a", 0, 0, 0], ["Ag", "4g", 0, 0.3402, 0], ["Ag", "4h", 0, 0.1707, 0.5], ["Ge", "2d", 0, 0.5, 0.5], ["Te", "4i", 0.2397, 0, 0.7317], ["Te", "8j", 0.2379, 0.3352, 0.7574]], "relaxed_in": "r²SCAN+rVV10", "starting_structure": "a calculated one from the Alexandria database"}, "ground_state": {"method": "r²SCAN+rVV10", "program": "dft", "energy_above_hull_meV_per_atom": 32, "magnetic_order": "none"}, "notes_on_the_results": {"notes": ["The plasma frequency is 4.41 eV at 9° from [101], 4.06 at 9° from [10−1] and 4.02 along b, with a root mean square of 4.17. On their own k-mesh, these sums have 0.49 states per eV and atom at the Fermi level.", "The resistivity times λ is 15.9 × 10⁻¹⁶ Ω m² at 14° from [101], 18.2 along b and 18.4 at 14° from [10−1], with a harmonic mean of 17.4."]}, "run_times": {"this_property": ["r²SCAN+rVV10 single point with band energies, 14 runs (12 atoms, 180 k-points): from 17 s (bands at 88 k-points) to 97 s (bands at 915 k-points) on 16 vCPUs (Intel Xeon), summing to 15 min.", "BoltzTraP2, band interpolation and Boltzmann transport, 4 runs (12 atoms, 6 bands): from 3 s (88 irreducible k-points) to 12 s (1,550 irreducible k-points) on 4 vCPUs (Intel Xeon), summing to 23 s.", "BoltzTraP2, band interpolation and Boltzmann transport (12 atoms, 6 bands, 4,578 irreducible k-points): 63 s on 32 vCPUs (AMD EPYC).", "Together these used 4.5 vCPU-hours."]}}